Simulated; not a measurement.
{"formula": "BaCa4Mg2", "space_group": "Cmmm", "property": "plasma frequency and Fermi velocity", "method": {"name": "r²SCAN", "program": "The DFT code and BoltzTraP2 26.3.1", "known_error": "In our tests on 28 metals, its plasma frequencies missed the measured ones by 13% in the median and were mostly too high, most of all in the magnets Fe and FeSn, at 1.7 and 2.6 times the measured."}, "notes": ["BoltzTraP2 interpolated the bands from 860 irreducible k-points. The sums over the Fermi surface are at 300 K, without spin–orbit coupling. The plasma frequency is Drude's, unscreened. All electrons are taken to have one mean free path λ, which isn't calculated. Correlations that make electrons heavier are left out.", "These are the figures of the magnetic order that is given, and can change much with that order."], "caution": "The crystal's structure or ground state is in some doubt; see the notes after the results.", "values": {"plasma_frequency_eV": 3.3, "rms_fermi_velocity_1e5_m_per_s": 4.0, "resistivity_times_mean_free_path_1e-16_ohm_m2": 19.4, "lowest_plasma_frequency_eV": 3.2, "highest_plasma_frequency_eV": 3.43, "resistivity_times_mean_free_path_along_best_axis_1e-16_ohm_m2": 18.3, "resistivity_times_mean_free_path_along_worst_axis_1e-16_ohm_m2": 20.1}, "structure": {"cell": {"a": 5.309, "b": 20.738, "c": 5.359}, "sites": [["Ba", "2a", 0, 0, 0], ["Ca", "4i", 0, 0.322, 0], ["Ca", "4j", 0, 0.1796, 0.5], ["Mg", "4j", 0, 0.4277, 0.5]], "relaxed_in": "r²SCAN", "starting_structure": "a calculated one from the Alexandria database"}, "ground_state": {"method": "r²SCAN", "program": "dft", "energy_above_hull_meV_per_atom": 94, "magnetic_order": "ferromagnetic", "kind_of_order_is_decided_in_this_method": false}, "notes_on_the_results": {"notes": ["The plasma frequency is 3.43 eV along b, 3.26 along a and 3.20 along c, with a root mean square of 3.30.", "The resistivity times λ is 18.3 × 10⁻¹⁶ Ω m² along b, 19.9 along a and 20.1 along c, with a harmonic mean of 19.4.", "The mean plasma frequency is 2.51 eV for the majority spin and 2.15 eV for the minority spin, which add in squares. In these sums the two spins have 0.58 and 0.52 states per eV and atom, with root-mean-square velocities of 4.19 and 3.77 × 10⁵ m/s. With one relaxation time, the current's spin polarisation is 15%, in favour of the majority spin.", "The remaining notes are on the crystal's structure and ground state.", "The magnetic order is undecided, since no order with opposed spins was tried. DFT often gives a metal weak moments that the real one lacks, so this one's may not be real."]}, "run_times": {"this_property": ["r²SCAN single point with band energies, 7 runs (7 atoms, 320 k-points, spin-polarised): from 24 s (bands at 56 k-points) to 41 s (bands at 860 k-points) on 16 vCPUs (AMD EPYC), summing to 3.6 min.", "BoltzTraP2, band interpolation and Boltzmann transport, 4 runs (7 atoms): from 5 s (17 bands, 56 irreducible k-points) to 14 s (18 bands, 860 irreducible k-points) on 4 vCPUs (Intel Xeon), summing to 30 s.", "Together these used 60 vCPU-minutes."]}}